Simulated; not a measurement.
{"formula": "Mg5Rh6As", "space_group": "Immm", "property": "electric field gradients and quadrupole couplings", "method": {"name": "r²SCAN", "program": "dft", "known_error": "In our tests on 74 crystals, 83 quadrupole couplings of various elements lay typically 10% from the measured ones, and within 25% four times in five, though small ones can be far off."}, "notes": ["The gradients are for atoms at rest. Vzz is the tensor's principal value of largest size. A coupling is the size of eQVzz/h, for the isotope's tabulated quadrupole moment Q (Stone, IAEA, INDC(NDS)-0833, 2021). A site's number counts its element's sites in the structure's order."], "caution": "Some of these results are doubtful; see the notes after them.", "values": {"sites": {"Mg1": {"Vzz_1e21_V_per_m2": 1.05, "asymmetry": 0.59, "isotope": "25Mg", "quadrupole_coupling_size_MHz": 5.06, "highest_NQR_line_MHz": 1.43}, "Mg2": {"Vzz_1e21_V_per_m2": 0.45, "asymmetry": 0.8, "isotope": "25Mg", "quadrupole_coupling_size_MHz": 2.18, "highest_NQR_line_MHz": 0.596}, "Mg3": {"Vzz_1e21_V_per_m2": -0.09, "asymmetry": 0.38, "isotope": "25Mg", "quadrupole_coupling_size_MHz": 0.454, "highest_NQR_line_MHz": 0.133}, "Rh1": {"Vzz_1e21_V_per_m2": -2.69, "asymmetry": 0.27}, "Rh2": {"Vzz_1e21_V_per_m2": 2.55, "asymmetry": 0.42}, "As": {"Vzz_1e21_V_per_m2": -2.68, "asymmetry": 0.98, "isotope": "75As", "quadrupole_coupling_size_MHz": 20.1, "highest_NQR_line_MHz": 11.6}}}, "structure": {"cell": {"a": 4.343, "b": 6.159, "c": 12.966}, "sites": [["Mg", "2a", 0, 0, 0], ["Mg", "4i", 0, 0, 0.3236], ["Mg", "4j", 0.5, 0, 0.1647], ["Rh", "4h", 0, 0.2314, 0.5], ["Rh", "8l", 0, 0.2603, 0.1594], ["As", "2d", 0.5, 0, 0.5]], "relaxed_in": "r²SCAN", "starting_structure": "a calculated one from the Alexandria database"}, "ground_state": {"method": "r²SCAN", "program": "dft", "energy_above_hull_meV_per_atom": 0, "magnetic_order": "none"}, "notes_on_the_results": {"notes": ["By Löwdin's projections, As's p orbital along the axis of Vzz holds 1.22 electrons, and the two across it 1.20 each on average. These counts move charge from anions to cations, so they compare only between sites with like neighbours, and to about 0.03 electron. In our tests an imbalance of under 0.2 electron followed the gradient poorly.", "At Mg1, Mg2, Mg3, Rh1 and Rh2, a coarser mesh of k-points may change the gradient by up to a quarter, or by 0.04 × 10²¹ V/m² where it is small.", "Where the asymmetry is near 1, Vzz's sign and axis say little."]}, "run_times": {"this_property": ["r²SCAN single point with electric field gradients, 2 runs (12 atoms): 9 s (540 k-points) and 14 s (1,125 k-points) on 16 vCPUs (AMD EPYC).", "r²SCAN single point (12 atoms, 540 k-points): 23 s on 16 vCPUs (AMD EPYC).", "Together these used 12 vCPU-minutes."]}}